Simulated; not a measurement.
{"formula": "Ba2In2O5", "space_group": "Ima2", "property": "point defect", "of": {"defect": "In vacancy", "site": ["In", "4b", 0.25, 0.5633, 0.0263]}, "method": {"name": "r²SCAN supercell at one k-point, searched from several starting structures in PBEsol, corrected for its size, and set against HSE06's band edges", "program": "VASP 6.6.1, with our DFT code for the band edges and the permittivity, and pydefect 0.10.1 for the correction", "known_error": "This sort of defect wasn't checked systematically, but donors' levels deeper than 0.1 eV were 0.4 eV from measured ones on average, and anion vacancies' 0.6 eV; formation energies were 0.5 eV off for Schottky and Frenkel pairs, nearly all in halides, and a like calculation of neutral oxygen vacancies was 0.8 eV off."}, "notes": ["Only the nearest neighbours are listed, so longer bonds may be left out.", "The remaining notes are on the crystal's structure and ground state.", "The gap of an oxide of Zn, Cd, In or tetravalent Sn in r²SCAN is often half the real one."], "caution": "Some of these results are doubtful; see the notes after them.", "values": {"stable_charges": null, "transition_levels": null, "formation_energy_with_fermi_level_at_valence_band_top_eV": null, "formation_energy_with_fermi_level_in_mid_gap_eV": null}, "structure": {"cell": {"a": 16.709, "b": 6.135, "c": 5.983}, "sites": [["Ba", "8c", 0.1089, 0.0153, 0], ["In", "4a", 0, 0, 0.4952], ["In", "4b", 0.25, 0.5633, 0.0263], ["O", "4b", 0.25, 0.6332, 0.3687], ["O", "8c", 0.0081, 0.7459, 0.2488], ["O", "8c", 0.1371, 0.0537, 0.4742]], "relaxed_in": "r²SCAN", "starting_structure": "a calculated one from the Materials Project"}, "ground_state": {"method": "r²SCAN", "program": "our DFT code", "energy_above_hull_meV_per_atom": 1, "magnetic_order": "none"}, "notes_on_the_results": {"notes": ["Charges from +3 to −3 were calculated, in a supercell of 90 atoms whose images lie 12.6 Å apart. There, at one mean-value k-point, away from Γ, VASP relaxed 50 defect structures with PBEsol, and then, with r²SCAN, the best at each charge that the defect held. A relaxation stops, often at its first step in the second functional, once it is predicted to gain under 4 meV more in the first or 8 meV in the second, and that gain is counted. One that runs out of steps may have up to 50 meV left. The size correction (after Kumagai and Oba) uses a static permittivity of 13.0 to 16.7 by axis. Of two sites it is on the one that is lowest at a charge of −3, by 1.10 eV in PBEsol. Its other charges were started only there, and on another site its levels may differ.", "The band edges are HSE06's, by our DFT code, 2.2 eV apart. Aligned by the mean electrostatic potential, HSE06's valence-band top lies 0.57 eV below r²SCAN's, and its conduction-band bottom 0.23 eV above r²SCAN's, whose gap is 1.38 eV with the supercell's settings. Unless it is said below, a deep level stays put while those edges move, so its depth changes by that edge's shift.", "The defect's levels aren't settled, since at a charge of −2 a run didn't finish or didn't settle.", "The study goes on without counting those runs of the defect, so none of the numbers below is settled. As the Fermi level rises through the gap, the defect's charge goes from +2 to 0, then −2, then −3. (+2/0) lies 0.20 eV above the valence-band top and 1.98 eV below the conduction-band bottom. It takes more than one electron at once (negative U), and there the charge +1 lies 0.37 eV higher. (0/−2) lies 1.16 eV above the valence-band top and 1.02 eV below the conduction-band bottom. It takes more than one electron at once, but there the charge −1 lies 0.07 eV higher, so near that a negative U isn't shown. (−2/−3) lies 1.44 eV above the valence-band top and 0.74 eV below the conduction-band bottom: its hole traps itself on a single O (one with 4 Ba and 1 In neighbours). That comes from the closed shell's own orbital, counted from the band edge, which avoids the self-interaction that spreads such a carrier. This level moves with that edge, so HSE06's shift is no part of its depth.", "At a charge of −3, one O atom nearby moves 1.5 Å away from the site, and then has 2 In at 2.09 to 2.26 Å and 2 Ba at 2.57 Å. At a charge of 0, with one unpaired electron and 87% of the atoms' spin on two O, one O atom nearby moves 3.0 Å, into the empty site, and then has 1 O at 1.37 Å, while one other O atom moves 1.6 Å away from the site. At a charge of +2, with one unpaired electron and 69% of the atoms' spin on two O, one O atom nearby moves 2.1 Å, into the empty site, and then has 2 O at 1.35 to 1.42 Å. At a charge of −2 the defect has the trapped hole. 77% of its orbital is on one O, with 10% on another O nearby. The first O's bond to In, of 2.10 Å, lengthens by 0.09 Å, and its 4 bonds to Ba, of 2.66 to 3.14 Å, lengthen by between 0.03 and 0.26 Å. The O moves 0.19 Å relative to those neighbours.", "Formation energy, not settled: 2.84 eV with the Fermi level in mid-gap (2.43 eV at the valence-band top and 0.06 eV at the conduction-band bottom), under the conditions of growth that favour the defect most, with a chemical potential, counted from the element at 0 K, of −3.11 eV for In, in equilibrium with O₂ gas at 1000 K and 1 bar, solid Ba₃In₂O₆ from the Materials Project and solid BaIn₂O₄ from OQMD. Under the conditions that favour it least, it costs 3.11 eV more. These energies put the crystal 1 meV per atom above its competing phases of other formulas, which is within the functional's error, so it is taken as level with them, which narrows the chemical potentials' range or fixes them.", "At a charge of −1 the defect can capture a hole from the valence-band top, which frees 1.24 eV. Its luminescence isn't settled, since its levels aren't, so these numbers are only for information. The atoms then rearrange, by 11.5 amu^½ Å in mass-weighted distance, and give 0.90 eV to phonons, so the emission peaks at 0.33 eV. Of that relaxation, 0.26 eV is the correction for the cell's size, mostly for the ions' polarisation beyond it. The motion and its forces are only those within the cell. An atom moves by 1.5 Å or more, so that distance is too long if a like site lies nearer. By the forces that set off that motion, the phonons' mean energy is 49 meV, and so the Huang–Rhys factor is 18. That makes the band 0.50 eV wide at half its height in the cold, and 0.58 eV at 300 K. The two states' parabolas cross 0.03 eV up, which is the classical barrier to capture without light. Any error in HSE06's gap passes into these energies. This capture is at the level (0/−1), 1.24 eV above the valence-band top and 0.95 eV below the conduction-band bottom. That isn't among the levels above, since the state at a charge of −1 misses being stable by 0.07 eV where it comes nearest. In that state, one O atom nearby moves 3.2 Å, into the empty site, and then has 1 O at 1.50 Å, while one other O atom moves 1.9 Å away from the site.", "At a charge of −1 or above, the vacancy's holes can bond the anions around it in many ways. So further starting structures brought those anions together, or moved one towards the empty site. The most promising new structures, if any, were also relaxed in r²SCAN, and count where it finds them clearly lower. A still lower one isn't ruled out. That near the valence-band top, and at so high a charge, (+2/0) may not lie in the gap at all, given the error of the correction for the cell's size. (+2/0) lies inside r²SCAN's own valence band, and is in the gap only if it really stays put while that edge moves to HSE06's.", "The remaining notes are on the crystal's structure and ground state.", "Learned potentials relaxed some other structures of this formula and put them higher, and DFT didn't calculate them, so one may still be lower."]}, "run_times": {"this_property": ["Our DFT code, r²SCAN single point (18 atoms, 32 k-points): 19 s on 4 vCPUs (Intel Xeon Platinum 8375C).", "Our DFT code, HSE06 single point (18 atoms, 64 k-points): 1.8 min on 16 vCPUs (AMD EPYC).", "Our DFT code, r²SCAN single point with band energies (18 atoms, 64 k-points, bands at 4 k-points): 21 s on 4 vCPUs (AMD EPYC).", "Our DFT code, r²SCAN DFPT Γ-point phonons, permittivity and Born charges with their ground state (18 atoms, 72 k-points, further k-points of its own for the field's response): 2.1 min on 16 vCPUs (Intel Xeon).", "pydefect, finite-size charge corrections, 61 runs: 1 to 5 s each on 4 vCPUs (AMD EPYC), summing to 2.5 min.", "Its runs, timed or not, include those on the perfect crystal, and any on an element, but not those behind its hull of competing phases."]}}